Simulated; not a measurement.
{"step": "AlH3(N(CH3)3)* → AlH3* + N(CH3)3*", "covered_by": "CH3*, 12 in the cell, or 8.8 a nm²", "face": "γ-TiAl(110)", "about": "Part of a network of reactions for the thermal atomic layer deposition of TiAl on itself. The slab was cut from the crystal at rev-vdW-DF2's lattice (a = 2.808, c = 4.064 Å), and is 8.4 Å thick, with its lowest 57% of atoms held and Al outermost. Its indices are those of the usual four-atom cell, whose a is √2 times that one. In rev-vdW-DF2 it had the lowest surface energy, by only 1 to 3%, of 8 endings of 5 low-index faces that aren't polar, each in its smallest cell, at chemical potentials midway between those of the film's equilibria with its two neighbouring solids. In rev-vdW-DF2's tests of this slab with Cl, CO and an adatom, a finer k-mesh than the energies' moved an energy of adsorption by up to 0.02 eV (1.3%), a wider cell (where the site was the same) by 0.02 eV (1.4%), and more held layers by 0.09 eV (6.0%), where the percentages are of those energies' mean size. The film is taken to be this form of the crystal, though it may grow in another, or be amorphous. The clean slab has no moment in rev-vdW-DF2, but r²SCAN+rVV10 has a magnetic state that is 5 meV an atom lower, which isn't used.", "method": "Plane-wave PAW DFT in our DFT code. rev-vdW-DF2 made the structures and vibrations, from starts that learned potentials proposed, and r²SCAN+rVV10, optB88-vdW and RPBE are single points on those structures. optB88-vdW is close kin to rev-vdW-DF2, so their agreement shows little. RPBE has no dispersion, so it binds large fragments too weakly, to the slab and to each other. A star marks what is adsorbed. Energies are electronic, with no zero-point energy unless they say so. PET-MAD ran with D3 dispersion. The slab is Al48Ti36, with its lowest 48 atoms held, in a cell of 1.37 nm² by 27.5 Å, with a dipole correction. Its k-mesh is 2×2 shifted for structures and 3×3 for energies, which are extrapolated from a Gaussian smearing of 0.2 eV. Each energy had a search for lower electronic states. rev-vdW-DF2's also tested for a magnet, and the other methods have spin only where it found one. In a bond or a structure the slab's atoms are marked (s) and the layer's (l), and z is from the slab's highest atom under the layer alone. Atoms count as bonded within 1.22 times the sum of their covalent radii plus 0.1 Å, and hollows of different stacking aren't told apart. Wavenumbers are with the slab held still, so by the reduced mass the stretch of a bond to one of its atoms is too low, by up to about half where that atom is much the lighter. The layer is held still too, so the stretch of a heavy atom's bond to one of its light atoms can be several times too low. The layer's copies are spectators, and whatever the equation names is added to them. Every structure has that same count, which stay whole on the slab but are arranged anew, and its energy is taken against the layer alone, as its own search arranged it, which needn't be the lowest way. What is added can squeeze the spectators into the rest of a small cell, which can cost more than on a wide face at this coverage. Only a metal atom that is added, bare or in a complex, may bond to spectators, and not if one of its ligands is their like. Any other bond to one counts as another species, and so as another step. Whether such a layer would form, or last at a process's temperature, isn't tested here. Each reactant and product is at its lowest found, in a cell of its own with the whole layer. But AlH3(N(CH3)3)* was sought by landing the free molecule, so a lower form may lie behind a barrier. A path may pass through such a form, and the values still count from the given one.", "the_layer_alone_in_rev-vdW-DF2": {"copies_by_their_bonds": {"C to 1 Al": 10, "C to 1 Al and 2 Ti; H to 1 Ti (×2)": 2}, "it_rebuilds_the_face": "It moves atoms of the slab by up to about 1.5 Å."}, "search": "The learned potential PET-MAD began 18 scans and 40 guesses with the bonds half made, tried tops in 80 further arrangements of the spectators, and refined the lowest. Another search began from a low pose of AlH3(N(CH3)3)* that DFT had relaxed. DFT tried only the lowest few paths, and a lower one may exist. Moves between sites, of the spectators too, are taken to be faster than the step.", "known_errors": ["Against 15 barriers of small molecules on Ru, Rh, Ir and NiAl, derived from measurements (three are those of functionals that match molecular beams, one of them RPBE), the mean absolute error was 0.41 eV (46% of the mean size) in rev-vdW-DF2, 0.50 (55%) in r²SCAN+rVV10, 0.35 (39%) in optB88-vdW and 0.16 (18%) in RPBE. On average rev-vdW-DF2 put the 7 from the gas 0.56 eV (77%) too low, the 5 splittings on the surface 0.29 eV (31%) too low and the 3 recombinations 0.28 eV (22%) too high. In rev-vdW-DF2, 29 differences between them of over 0.2 eV (0.87 on average) were 58% off, and 86% had the right sign. So rev-vdW-DF2 missed our pass mark (0.2 eV and 25%, with differences under 50% off and 85% right in sign). RPBE met it. Trends between faces are barely tested. No measured case had a halogen, a precursor or a large ligand, or was on Mo or a silicide.", "In all 26 whole reactions that were checked against tabulated enthalpies (of metal halides, carbonyls and RuO₄), all four methods put the way from the gaseous precursor to the film too far uphill, by a mean 1.6 to 1.9 eV a molecule (47% to 57% of the mean size). Their spread doesn't show this error, and how it's shared among the steps is unknown.", "That check is of clean faces. Among spectators only two values were checked, water's binding among O on Ru and CO's barrier to burning among O on Rh (with 0.44 of a layer, against the measured 0.5), and the mean absolute error was 0.18 eV (20% of the mean size) in rev-vdW-DF2, 0.33 (37%) in r²SCAN+rVV10, 0.18 (21%) in optB88-vdW and 0.27 (30%) in RPBE. These are too few for a pass.", "A lower arrangement may exist. A fragment that is no step's reactant has seldom had such a start.", "Of 161 random states and tops on covered faces, a search twice as long from another seed found one lower by over 0.1 eV for 29 (18%), by 1.12 eV at most, and only a higher one for 25. It found one for 1 of the 2 that had none.", "In 14 random cases with no spin in the narrower cells, VASP's r²SCAN+rVV10 gave the saddles' heights over their two ends within 0.008 eV of this program's on average (1.0% of their mean size), and 0.04 eV at worst."], "outcome": "On the lowest proposed path DFT couldn't converge this step's saddle, so the barrier is only an estimate, which may be too high or too low. The top is no stationary point: DFT relaxed it with its reacting coordinates held where PET-MAD's path was highest, and with springs on any other bond within the adsorbate that was about to part. ", "top_above_the_reactants_eV": {"clean": {"rev-vdW-DF2": 1.01, "r²SCAN+rVV10": 1.14, "optB88-vdW": 0.97, "RPBE": 0.82}}, "top_above_the_free_molecule_eV": {"clean": {"rev-vdW-DF2": -0.89, "r²SCAN+rVV10": -1.02, "optB88-vdW": -0.85, "RPBE": -0.22}}, "entrance": "PET-MAD pressed the molecule through the layer onto the slab and lifted it off in several ways, and DFT relaxed only the highest point of the lowest one or two, with the height of its centre held and springs that keep its bonds from stretching far, which can raise it. A point whose layer then moved by over 0.8 Å is passed over, so the easiest way in may be lower. It lay 4.8 Å from the slab, and at 0.20 eV against the free molecule in rev-vdW-DF2. It was still 1.5 Å above the layer there, so that energy probably comes from bending the molecule or rearranging the layer, which weren't told apart. It may be a real cost of getting ready to bind, or may be the search's. The layer moved by up to 0.5 Å in that relaxation, so a point further in may lie higher.", "in_rev-vdW-DF2": {"apart": {"AlH3(N(CH3)3)*": "Al to 4 Al and 1 Ti; H to 1 Al (×3)"}, "at_the_top": {"bonds_to_the_slab_Å": {"Al1–Al(s)": [2.63, 2.65, 2.97], "Al1–Ti(s)": [2.81], "H15–Al(s)": [1.76], "H16–Al(s)": [1.83]}, "own_bonds_Å": {"C2–N6": 1.46, "N6–C7": 1.46, "N6–C11": 1.46, "Al1–H15": 1.78, "Al1–H16": 1.75, "Al1–H17": 1.6}, "bader_charge_e": -0.84, "bader_charges_e": {"Al1": 1.52, "C2": 0.33, "N6": -0.96, "C7": 0.33, "C11": 0.33}, "work_function_eV": {"the_layer_alone": 4.35, "with_it": 4.25}, "wavenumbers_cm-1": "4i 43 46 61 92 111 167 184 243 262 281 288 373 389 415 421 513 554 706 820 1025 1026 1032 1034 1079 1082 1167 1183 1254 1256 1258 1294 1386 1389 1425 1427 1429 1434 1448 1455 1458 1821 2818 2824 2835 2960 2970 2973 3005 3014 3025", "to_the_nearest_spectators_Å": ["H10–H(l) 2.32", "H16–H(l) 2.35", "H17–H(l) 2.49"], "structure_Å": "Al1 0.00 0.00 0.69; C2 -1.55 -0.79 4.26; H3 -2.31 -1.53 3.96; H4 -1.80 0.18 3.81; H5 -1.58 -0.69 5.37; N6 -0.23 -1.22 3.79; C7 0.09 -2.54 4.31; H8 0.12 -2.57 5.42; H9 -0.66 -3.27 3.96; H10 1.08 -2.85 3.93; C11 0.79 -0.25 4.18; H12 1.77 -0.57 3.80; H13 0.55 0.73 3.74; H14 0.86 -0.13 5.28; H15 1.33 1.17 0.90; H16 1.13 -1.29 1.04; H17 -1.05 0.53 1.77; Ti(s) -0.29 -0.18 -2.10; Al(s) 1.64 -1.56 -0.69; Al(s) -2.25 1.18 -0.86; Al(s) 1.73 1.30 -0.81; H(l) 1.31 -4.39 2.22; H(l) 3.45 -1.54 0.80; H(l) -1.88 2.87 1.92"}}, "doubts": ["Some of these results are doubtful; see the notes after them."], "notes_on_the_results": {"doubts": ["AlH3(N(CH3)3)*, with the layer, moves an atom of the slab by about 1.83 Å, so it doesn't simply lie on the face as that was cut.", "On PET-MAD 15 of 112 starts of AlH3(N(CH3)3)* broke up, so it may split where it reaches the slab, as most of those starts put it in a ready hole in the layer. Its state is only the lowest that stayed whole.", "The top, with the layer, moves an atom of the slab by about 1.84 Å, so it doesn't simply lie on the face as that was cut.", "The top is taken against the reactant's rearranged layer too.", "The layer itself may not last. In rev-vdW-DF2 a structure of it in which one of the slab's atoms left its site lay 0.18 eV lower, and was set aside."]}, "run_times": ["a search for a fragment's layers with the learned potential PET-MAD (172 atoms): 9,040 s on 16 vCPUs (AMD EPYC).", "anneals by molecular dynamics, and relaxations with a learned potential, and not DFT (132 atoms): 129 s on one shared H100.", "relaxations with a learned potential, and not DFT (132 atoms): 3 s on one shared H100.", "rev-vdW-DF2 relaxation of a slab in our DFT code, 5 runs (132 atoms): 113 to 417 s each on 16 vCPUs (AMD EPYC, Intel Xeon).", "rev-vdW-DF2 single point on a slab in our DFT code, with a search for lower electronic states, 6 runs (132 to 149 atoms): 31 to 1,214 s each on 16 vCPUs (AMD EPYC, Intel Xeon).", "a search for a fragment's poses with the learned potential PET-MAD (101 atoms): 606 s on 16 vCPUs (AMD EPYC).", "a search for a step's saddles with the learned potential PET-MAD, 3 runs (101 to 149 atoms): 1,357 to 6,632 s each on 16 vCPUs (AMD EPYC, Intel Xeon).", "a search for a fragment's poses among spectators with the learned potential PET-MAD (149 atoms): 4,200 s on 16 vCPUs (Intel Xeon).", "rev-vdW-DF2 search for a saddle and its ends in our DFT code, with the learned potential PET-MAD choosing the steps, 3 runs (149 atoms): 1,345 to 3,104 s each on 16 vCPUs (AMD EPYC, Intel Xeon).", "r²SCAN+rVV10 single point on a slab in our DFT code, with a search for lower electronic states, 3 runs (132 to 149 atoms): 242 to 607 s each on 16 vCPUs (AMD EPYC, Intel Xeon).", "optB88-vdW single point on a slab in our DFT code, with a search for lower electronic states, 3 runs (132 to 149 atoms): 51 to 102 s each on 16 vCPUs (AMD EPYC, Intel Xeon).", "RPBE single point on a slab in our DFT code, with a search for lower electronic states, 3 runs (132 to 149 atoms): 41 to 154 s each on 16 vCPUs (AMD EPYC, Intel Xeon).", "rev-vdW-DF2 relaxation of a held top in our DFT code, with the learned potential PET-MAD choosing the steps (149 atoms): 340 s on 16 vCPUs (Intel Xeon).", "rev-vdW-DF2 force constants of an adsorbate by finite differences in our DFT code, 3 runs (149 atoms): 792 to 943 s each on 16 vCPUs (Intel Xeon)."]}